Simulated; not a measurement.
{"formula": "Mg5PtIn", "space_group": "P4/mmm", "property": "relaxed structure and formation energy", "method": {"name": "r²SCAN", "program": "dft", "known_error": "On alloys and other crystals with few anions or none in our tests, it missed measured formation enthalpies by 0.05 eV per atom and volumes by 1.5% on average. Its competing phases and elements may have used any of our builds. Put on one zero, their energies agreed within 0.13 meV per atom in nine of ten, but about one magnetic run in fifty ended in another state."}, "notes": ["A learned potential took the relaxation's first steps, and DFT finished it. No distortion of lower symmetry was looked for, except any that an order of spins or orbitals brings, so the crystal may be unstable against one.", "The values with spin–orbit coupling rest on a further run, with no atom moved. All the others leave it out.", "The hull is built from a list of measured and predicted phases of these elements, in the same method. Most of those were relaxed by a learned potential and then loosely by DFT, which in a few left the potential's cell as it was.", "In our tests the cohesive energies of 22 transition metals missed by 0.4 eV per atom on average, and a compound carries its elements' errors in proportion.", "The states at the Fermi level are averaged over about 0.1 eV.", "A label such as Mg1 counts that element's sites, in the structure's order.", "The formation energy is relative to hcp Mg, fcc Pt and tetragonal In.", "Our list of phases has no other structure of this formula, so none was compared."], "structure": {"cell": {"a": 4.546, "c": 7.1}, "sites": [["Mg", "1a", 0, 0, 0], ["Mg", "4i", 0, 0.5, 0.2967], ["Pt", "1b", 0, 0, 0.5], ["In", "1c", 0.5, 0.5, 0]], "relaxed_in": "r²SCAN", "before_relaxation": {"source": "a calculated one from the Alexandria database", "space_group": "P4/mmm", "cell": {"a": 4.562, "c": 7.184}, "sites": [["Mg", "1a", 0, 0, 0], ["Mg", "4i", 0, 0.5, 0.2973], ["Pt", "1b", 0, 0, 0.5], ["In", "1c", 0.5, 0.5, 0]]}}, "values": {"formation_energy_eV_per_atom": -0.408, "energy_above_hull_meV_per_atom": 1, "cohesive_energy_eV_per_atom": 2.78, "band_gap_eV": 0.0, "states_at_fermi_level_per_eV_per_atom": 0.33, "unenhanced_sommerfeld_coefficient_mJ_per_K2_per_mol_of_atoms": 0.79, "density_g_per_cm3": 4.88, "volume_Å3_per_atom": 20.96, "magnetic_order": "none", "formation_energy_with_spin_orbit_eV_per_atom": -0.398, "band_gap_with_spin_orbit_eV": 0.0, "states_at_fermi_level_with_spin_orbit_per_eV_per_atom": 0.33, "dimensions_of_bonding": 3, "is_polar": false, "nearest_neighbours_Å": {"Mg–Pt": 2.69, "Mg–Mg": 2.89, "Mg–In": 3.1}, "neighbours": {"Mg1": "8 Mg at 3.10 Å and 4 In at 3.21 Å", "Mg2": "2 Pt at 2.69 Å, 7 Mg (1 at 2.89, 2 at 3.10 and 4 at 3.21 Å) and 2 In at 3.10 Å", "Pt": "8 Mg at 2.69 Å [cube]", "In": "12 Mg (8 at 3.10 and 4 at 3.21 Å) [cuboctahedron]"}, "lowest_mixture_of_other_formulas": [{"formula": "Mg6PtIn2", "space_group": "P-62m", "share_of_atoms": 0.429, "formation_energy_eV_per_atom": -0.354, "structure_is_from": "Alexandria"}, {"formula": "Mg3Pt", "space_group": "P6_3cm", "share_of_atoms": 0.381, "formation_energy_eV_per_atom": -0.62, "structure_is_from": "the Materials Project"}, {"formula": "Mg3In", "space_group": "Pm-3m", "share_of_atoms": 0.191, "formation_energy_eV_per_atom": -0.111, "structure_is_from": "the Materials Project"}], "energy_above_that_mixture_meV_per_atom": 1}, "notes_on_the_results": {"notes": ["The relaxed crystal is itself among the listed phases, one from Alexandria.", "No moments survive from a start with parallel spins."]}, "run_times": {"relaxation_and_ground_state": ["The learned potential PET-MAD, first guess at the structure, which DFT may not use (7 atoms): 9 s on 4 vCPUs (AMD EPYC).", "r²SCAN single point, 4 runs (7 atoms): from 6 s (216 k-points, light settings) to 11 s (640 k-points) on 4 vCPUs (AMD EPYC), summing to 36 s.", "r²SCAN relaxation (7 atoms, 256 k-points, 7 steps): 19 s on 4 vCPUs (AMD EPYC).", "r²SCAN relaxation (7 atoms, 640 k-points, 4 steps): 7 s on 16 vCPUs (AMD EPYC).", "r²SCAN single point with band energies (7 atoms, 294 k-points, bands at 157 k-points): 15 s on 4 vCPUs (AMD EPYC).", "r²SCAN single point with density of states (7 atoms, 128 k-points, 1,024-point k-mesh for the density of states): 11 s on 4 vCPUs (AMD EPYC).", "r²SCAN+SOC single point with density of states (7 atoms, 128 k-points, 1,024-point k-mesh for the density of states): 11 s on 16 vCPUs (AMD EPYC).", "Together these used 11 vCPU-minutes."]}}